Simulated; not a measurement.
{"formula": "AgZn2Al2", "space_group": "R-3m", "property": "relaxed structure and formation energy", "method": {"name": "r²SCAN", "program": "dft", "known_error": "On alloys and other crystals with few anions or none in our tests, it missed measured formation enthalpies by 0.05 eV per atom and volumes by 1.5% on average. Its competing phases and elements may have used any of our builds. Put on one zero, their energies agreed within 0.13 meV per atom in nine of ten, but about one magnetic run in fifty ended in another state."}, "notes": ["A learned potential took the relaxation's first steps, and DFT finished it. No distortion of lower symmetry was looked for, except any that an order of spins or orbitals brings, so the crystal may be unstable against one.", "The hull is built from a list of measured and predicted phases of these elements, in the same method. Most of those were relaxed by a learned potential and then loosely by DFT, which in a few left the potential's cell as it was.", "In our tests the cohesive energies of 22 transition metals missed by 0.4 eV per atom on average, and a compound carries its elements' errors in proportion.", "The states at the Fermi level are averaged over about 0.1 eV.", "The formation energy is relative to fcc Ag, hcp Zn and fcc Al.", "Our list of phases has no other structure of this formula, so none was compared."], "values": {"formation_energy_eV_per_atom": -0.002, "energy_above_hull_meV_per_atom": 27, "cohesive_energy_eV_per_atom": 2.6, "band_gap_eV": 0.0, "states_at_fermi_level_per_eV_per_atom": 0.22, "unenhanced_sommerfeld_coefficient_mJ_per_K2_per_mol_of_atoms": 0.52, "density_g_per_cm3": 6.24, "volume_Å3_per_atom": 15.57, "magnetic_order": "none", "dimensions_of_bonding": 3, "is_polar": false, "nearest_neighbours_Å": {"Zn–Al": 2.71, "Ag–Zn": 2.75}, "neighbours": {"Ag": "6 Zn at 2.75 Å and 6 Ag at 2.86 Å [cuboctahedron]", "Zn": "3 Al at 2.71 Å, 3 Ag at 2.75 Å and 6 Zn at 2.86 Å [anticuboctahedron]", "Al": "3 Zn at 2.71 Å and 9 Al (3 at 2.81 and 6 at 2.86 Å) [cuboctahedron]"}, "lowest_mixture_of_other_formulas": [{"formula": "AgZn2", "space_group": "Fd-3m", "share_of_atoms": 0.6, "formation_energy_eV_per_atom": -0.048, "structure_is_by_analogy": true}, {"formula": "Al", "share_of_atoms": 0.4}], "energy_above_that_mixture_meV_per_atom": 27}, "structure": {"cell": {"a": 2.862, "c": 32.925}, "sites": [["Ag", "3a", 0, 0, 0], ["Zn", "6c", 0, 0, 0.4], ["Al", "6c", 0, 0, 0.1321]], "relaxed_in": "r²SCAN", "before_relaxation": {"source": "a calculated one from the Alexandria database", "space_group": "R-3m", "cell": {"a": 2.869, "c": 34.039}, "sites": [["Ag", "3a", 0, 0, 0], ["Zn", "6c", 0, 0, 0.3999], ["Al", "6c", 0, 0, 0.1324]]}}, "notes_on_the_results": {"notes": ["The relaxed crystal is itself among the listed phases, one from Alexandria.", "No lower state came from starting with parallel spins."]}, "run_times": {"relaxation_and_ground_state": ["The learned potential PET-MAD, first guess at the structure, which DFT may not use (5 atoms): 13 s on 4 vCPUs (Intel Xeon).", "r²SCAN single point, 5 runs (5 atoms): from 3 s (128 k-points, spin-polarised) to 5 s (1,352 k-points) on 4 vCPUs, summing to 19 s.", "r²SCAN relaxation (5 atoms, 675 k-points, 5 steps): 6 s on 4 vCPUs (AMD EPYC 9R45).", "r²SCAN single point with band energies (5 atoms, 675 k-points, bands at 280 k-points): 12 s on 4 vCPUs (Intel Xeon 6975P-C).", "Together these used 3.3 vCPU-minutes."]}}